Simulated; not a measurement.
{"formula": "Ca3Ga2O6", "space_group": "I4/mmm", "property": "dielectric response", "method": {"name": "r²SCAN perturbation theory, at 0 K", "program": "dft", "known_error": "In our tests against measurements, in r²SCAN, electronic permittivities of main-group and closed-shell compounds were typically 4% too high (65 crystals), and static ones from 20 to 40 were 16% off (20, mostly measured at room temperature)."}, "notes": ["The indices and the reflectance, at normal incidence, hold well below the gap and above the vibrations, and the polarisability is by Clausius and Mossotti's relation. A single permittivity is a mean over directions, and the single index and the reflectance follow from the mean electronic permittivity. The principal indices are listed lowest first, and the birefringence is their spread.", "Tensors have x along a and y in the plane of a and b, and a Born tensor is that of the atom at its site's listed position, with a row for each direction of the field. An element's sites are numbered in the structure's order.", "The listed frequencies are harmonic, at Γ and transverse, with each degenerate set given once. Stability away from Γ wasn't calculated.", "The remaining notes are on the crystal's structure and ground state.", "The gap in r²SCAN is typically 20 to 30% too narrow, by our tests."], "structure": {"cell": {"a": 3.766, "c": 18.958}, "sites": [["Ca", "2a", 0, 0, 0], ["Ca", "4e", 0, 0, 0.1821], ["Ga", "4e", 0, 0, 0.3977], ["O", "4e", 0, 0, 0.2999], ["O", "8g", 0, 0.5, 0.0818]], "relaxed_in": "r²SCAN", "starting_structure": "a calculated one from the Open Quantum Materials Database"}, "values": {"static_permittivity": 33.2, "electronic_permittivity": 3.72, "ionic_permittivity": 29.5, "refractive_index": 1.93, "principal_refractive_indices": [1.897, 1.944, 1.944], "birefringence": 0.047, "reflectance_below_the_gap": 0.101, "electronic_polarisability_Å3_per_formula_unit": 15.3, "static_permittivity_tensor": [[43.2, 0, 0], [0, 43.2, 0], [0, 0, 13.3]], "electronic_permittivity_tensor": [[3.78, 0, 0], [0, 3.78, 0], [0, 0, 3.6]], "born_charges_e": [{"site": "Ca1", "mean": 2.43, "tensor": [[2.17, 0, 0], [0, 2.17, 0], [0, 0, 2.95]]}, {"site": "Ca2", "mean": 2.4, "tensor": [[2.3, 0, 0], [0, 2.3, 0], [0, 0, 2.6]]}, {"site": "Ga", "mean": 2.97, "tensor": [[3.39, 0, 0], [0, 3.39, 0], [0, 0, 2.12]]}, {"site": "O1", "mean": -2.16, "tensor": [[-1.92, 0, 0], [0, -1.92, 0], [0, 0, -2.62]]}, {"site": "O2", "mean": -2.21, "tensor": [[-2.91, 0, 0], [0, -1.93, 0], [0, 0, -1.79]]}], "infrared_active_frequencies_cm-1": [93, 176, 211, 234, 290, 312, 374, 639, 701], "permittivity_that_each_adds": [22.4, 0.67, 2.28, 0.01, 0.02, 2.81, 0.77, 0.42, 0.15], "other_optical_frequencies_cm-1": [90, 133, 155, 183, 253, 260, 284, 314, 471, 634, 701], "highest_polar_longitudinal_frequency_cm-1": 768}, "ground_state": {"method": "r²SCAN", "program": "dft", "energy_above_hull_meV_per_atom": 68, "magnetic_order": "none"}, "notes_on_the_results": {"notes": ["Of the 29.5 that the ions add to the mean permittivity, 22.4 comes from the vibration at 93 cm⁻¹ (kinetic energy 60% Ca and 39% O) and 2.81 from that at 312 cm⁻¹ (75% O and 17% Ga). The polar vibrations' mean frequency, weighted by what each adds and taken over inverse squares, is 105 cm⁻¹.", "The lowest optical vibration's kinetic energy is 64% Ca and 28% Ga, and the highest one's 89% O.", "The structure's symmetry forbids piezoelectricity."]}, "run_times": {"this_property": ["r²SCAN DFPT Γ-point phonons, permittivity and Born charges with their ground state (11 atoms, 72 k-points, further k-points of its own for the field's response): 28 s on 4 vCPUs (AMD EPYC 9R45)."]}}